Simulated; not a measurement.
{"formula": "K5CrCl8", "space_group": "Cmmm", "property": "refractive index and optical absorption", "method": {"name": "r²SCAN+U+rVV10 by independent particles, moved to HSE06's gap, without excitons, local fields, phonons or spin–orbit coupling", "program": "dft", "known_error": "We have no test on magnets, and in our tests on 54 other crystals with direct gaps over 1.2 eV, it missed the refractive index measured below the gap by 3% on average."}, "notes": ["In a magnet one shift for all transitions is crude, and those within an ion's own shell, which colour many such crystals, are missing.", "The onsets share the error of HSE06's gap. In our tests on 44 magnetic insulators of 3d metals, HSE06 missed the measured gap, mostly an edge of absorption, by 0.7 eV on average, and was usually too wide.", "Coordinates of k are in the reciprocal axes of the conventional cell.", "The remaining notes are on the crystal's structure and ground state.", "In our tests on five chlorides and bromides, the gap in r²SCAN with a U was up to 1.5 eV too narrow.", "r²SCAN+U+rVV10 can choose the wrong magnetic order, or give one to a crystal that really has none."], "caution": "The crystal's structure or ground state is in some doubt; see the notes after the results.", "values": {"refractive_index_at_long_wavelengths": 1.56, "electronic_permittivity": 2.43, "refractive_index_at_589_nm": 1.58, "refractive_index_at_589_nm_by_polarisation": {"along a": 1.58, "along b": 1.58, "along c": 1.59}, "birefringence_at_long_wavelengths": 0.01, "birefringence_at_589_nm": 0.011, "abbe_number": 34, "onset_of_direct_absorption_at_1_per_μm_eV": 4.57, "onset_above_band_gap_eV": 0.3, "onset_of_direct_absorption_at_10_per_μm_eV": 4.79, "direct_absorption_at_589_nm_per_μm": 0, "efficiency_of_an_ideal_solar_cell_0.5_μm_thick_by_direct_absorption_percent": 0.0}, "structure": {"cell": {"a": 8.728, "b": 12.104, "c": 8.638}, "sites": [["K", "2a", 0, 0, 0], ["K", "8m", 0.25, 0.25, 0.2497], ["Cr", "2d", 0, 0, 0.5], ["Cl", "4i", 0, 0.2513, 0], ["Cl", "4j", 0, 0.1978, 0.5], ["Cl", "8o", 0.1931, 0, 0.3066]], "relaxed_in": "r²SCAN+U+rVV10 (U = 1 eV on Cr)", "starting_structure": "a calculated one, made by putting other elements into a structure from the Materials Project or the Crystallography Open Database and relaxing it with the learned potential PET-OMat"}, "ground_state": {"method": "r²SCAN+U+rVV10", "program": "dft", "energy_above_hull_meV_per_atom": 51, "magnetic_order": "ferromagnetic", "kind_of_order_is_decided_in_this_method": false}, "notes_on_the_results": {"notes": ["Every transition is moved up by 1.20 eV, which makes the least direct gap 4.34 eV, as in HSE06. The band gap in HSE06 is 4.27 eV, and without a phonon or the flip of a spin nothing is absorbed between the two.", "The transition across r²SCAN+U+rVV10's least direct gap, at the zone-boundary point k = (0, 1, 0.5), is forbidden or nearly so: its Kane energy 2|p|²/m is under 0.01 eV. The first transition at that point whose mean Kane energy is 1 eV or more lies 1.95 eV higher.", "Some polarisation reaches 1 per μm at 4.36 eV, and at 4.60 eV all of them do, a spread of 0.25 eV. By axis, it is first reached at 4.56 eV along a, 4.36 eV along b and 4.60 eV along c. In between, the strongest absorption falls back to 0.60 per μm, at 4.44 eV.", "Up to 11 eV, the mean ε₂, smoothed by 0.1 eV, has peaks of 0.99 at 5.0 eV, 4.0 at 6.6 eV and 2.1 at 8.0 eV.", "The remaining notes are on the crystal's structure and ground state.", "The magnetic order is undecided, since the lowest states are too close to rank with confidence. The spins lie 7.5 Å or more apart and hardly couple, so they would be paramagnetic at all but the lowest temperatures.", "The gap depends on the order: in r²SCAN+U+rVV10 and on the same k-points, another state, with opposed spins and no net moment, has a gap that is 0.06 eV wider."]}, "run_times": {"this_property": ["HSE06 single point with band energies (14 atoms, 3×3×3 k-mesh, bands at 6 k-points, spin-polarised): 45 s on 16 vCPUs (Intel Xeon).", "r²SCAN+U+rVV10 single point with independent-particle optics (14 atoms, 108 k-points, 143 bands, k·p interpolation between the k-points, spin-polarised): 41 s on 16 vCPUs (Intel Xeon).", "r²SCAN+U+rVV10 single point with independent-particle optics (14 atoms, 108 k-points, 1 k-point for the optics, 38 empty bands, spin-polarised): 50 s on 16 vCPUs (Intel Xeon).", "Together these used 36 vCPU-minutes."]}}